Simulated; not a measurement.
{"formula": "AgCuPtF6", "space_group": "P4_2nm", "property": "band gap", "method": {"name": "HSE06, without phonons or spin–orbit coupling, but for the values that name the coupling", "program": "dft", "known_error": "We have no test on such crystals, and in our tests on nine compounds of Pd, Pt or Ir without moments, none an oxide, fluoride or chloride, HSE06 missed the measured gap by 0.3 eV on average, either way."}, "notes": ["HSE06's band edges were sought on its k-mesh, at points where the ground state's bands lie at or near their edges, and where its own levels pointed to a narrower gap. So a place that symmetry doesn't fix is usually taken from those bands, and is only rough.", "The change that spin–orbit coupling makes to the gap is from HSE06 made self-consistent with it.", "Coordinates of k are in the reciprocal axes of the conventional cell."], "structure": {"cell": {"a": 4.989, "c": 9.993}, "sites": [["Ag", "2a", 0, 0, 0], ["Cu", "2a", 0, 0, 0.3258], ["Pt", "2a", 0, 0, 0.6675], ["F", "4c", 0.1749, 0.1749, 0.5103], ["F", "4c", 0.2057, 0.2057, 0.8068], ["F", "4c", 0.217, 0.217, 0.1819]], "relaxed_in": "r²SCAN", "starting_structure": "a calculated one from the Alexandria database"}, "values": {"band_gap_eV": 1.34, "gap_type": "indirect, but nearly direct", "valence_top_at": "near k = (0.25, 0.25, 0)", "conduction_bottom_at": "A", "least_direct_gap_eV": 1.35, "least_direct_gap_at": "A", "band_gap_with_spin_orbit_eV": 1.36, "least_direct_gap_with_spin_orbit_eV": 1.38}, "ground_state": {"method": "r²SCAN", "program": "dft", "energy_above_hull_meV_per_atom": 119, "band_gap_eV": 0.59, "band_gap_with_spin_orbit_eV": 0.6, "magnetic_order": "none"}, "run_times": {"this_property": ["HSE06 single point with band energies, 2 runs (18 atoms, bands at 2 k-points): 20 s (16 k-points) and 44 s (64 k-points) on 16 vCPUs (AMD EPYC).", "HSE06+SOC single point with band energies (18 atoms, 16 k-points, bands at 2 k-points): 83 s on 32 vCPUs (AMD EPYC).", "Together these used 61 vCPU-minutes."]}}